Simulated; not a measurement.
{"formula": "NaAcO2", "space_group": "I4_1/amd", "property": "refractive index and optical absorption", "method": {"name": "r²SCAN with spin–orbit coupling, by independent particles, with the shift that would give HSE06's gap without the coupling, and without excitons, local fields or phonons", "program": "dft", "known_error": "In our tests it missed 15 measured gaps of compounds of Tl, Pb or Bi by 0.4 eV on average, mostly too low, and eight refractive indices were 4% too high."}, "notes": ["Each transition is smeared by 0.1 eV, which limits how well an onset is placed.", "The onsets share the error of HSE06's gap. In our tests on 150 semiconductors to which it gave 1 to 4 eV, HSE06 missed the measured gap by 0.3 eV on average, and was up to about 1 eV too narrow in ionic ones.", "The remaining notes are on the crystal's structure and ground state.", "The gap in r²SCAN is typically 20 to 30% too narrow, by our tests.", "With spin–orbit coupling a gap in r²SCAN is usually too narrow, so it needn't be nearer the real one than the gap without."], "caution": "The crystal's structure or ground state is in some doubt; see the notes after the results.", "structure": {"origin_choice": 2, "cell": {"a": 4.925, "c": 12.052}, "sites": [["Na", "4a", 0, 0.75, 0.125], ["Ac", "4b", 0, 0.25, 0.375], ["O", "8e", 0, 0.25, 0.1614]], "relaxed_in": "r²SCAN", "starting_structure": "a calculated one from the Alexandria database"}, "values": {"refractive_index_at_long_wavelengths": 1.84, "electronic_permittivity": 3.37, "refractive_index_at_589_nm": 1.87, "refractive_index_at_589_nm_by_polarisation": {"across c": 1.86, "along c": 1.91}, "birefringence_at_long_wavelengths": 0.039, "birefringence_at_589_nm": 0.046, "abbe_number": 31, "onset_of_direct_absorption_at_1_per_μm_eV": 3.92, "onset_above_band_gap_eV": 0.65, "onset_of_direct_absorption_at_10_per_μm_eV": 5.35, "direct_absorption_at_589_nm_per_μm": 0, "efficiency_of_an_ideal_solar_cell_0.5_μm_thick_by_direct_absorption_percent": 0.7}, "ground_state": {"method": "r²SCAN", "program": "dft", "energy_above_hull_meV_per_atom": 0, "magnetic_order": "none"}, "notes_on_the_results": {"notes": ["Every transition is moved up by 0.86 eV, which without the coupling would make the least direct gap 3.57 eV, as in HSE06. The coupling narrows r²SCAN's least direct gap by 0.30 eV, to 2.41 eV, which the shift makes 3.27 eV. It narrows r²SCAN's band gap by 0.30 eV, and the same change turns the 3.57 eV in HSE06 into 3.27 eV.", "Direct absorption that is under 1 per μm, but can still matter in a thick piece, begins at the least direct gap of 3.27 eV.", "Some polarisation reaches 1 per μm at 3.84 eV, and at 4.03 eV all of them do, a spread of 0.19 eV. By axis, it is first reached at 3.84 eV across c and 4.03 eV along c.", "Up to 10 eV, the mean ε₂, smoothed by 0.1 eV, has a peak of 4.8 at 8.2 eV.", "Without the coupling, by the same functional and shift, absorption would reach 1 per μm at 4.12 eV, which is 0.55 eV above its band gap of 3.57 eV; the spread between polarisations would be 0.51 eV; the index at 589 nm would be 1.87; the Abbe number would be 31.9; a film's efficiency would be 0.4%.", "The remaining notes are on the crystal's structure and ground state.", "Learned potentials relaxed some other structures of this formula and put them higher, and DFT didn't calculate them, so one may still be lower."]}, "run_times": {"this_property": ["r²SCAN single point (8 atoms, 75 k-points): 5 s on 4 vCPUs (Intel Xeon).", "HSE06 single point with band energies (8 atoms, 75 k-points, bands at 2 k-points): 14 s on 16 vCPUs (AMD EPYC).", "r²SCAN+SOC single point with band energies (8 atoms, 75 k-points, with a search for the band edges over many further k-points): 30 s on 16 vCPUs (AMD EPYC).", "r²SCAN+SOC single point with independent-particle optics (8 atoms, 147 k-points, 18,375-point k-mesh for the optics, 108 empty bands): 19 min on 32 vCPUs (AMD EPYC).", "r²SCAN single point with independent-particle optics (8 atoms, 147 k-points, 18,375-point k-mesh for the optics, 54 empty bands): 2.2 min on 16 vCPUs (AMD EPYC).", "r²SCAN single point with independent-particle optics (8 atoms, 147 k-points, 54 empty bands, k·p interpolation between the k-points): 84 s on 4 vCPUs (Intel Xeon).", "Together these used 11 vCPU-hours."]}}